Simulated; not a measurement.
{"formula": "ScTi2", "space_group": "Cmcm", "property": "a calculation that gave no result", "of": {"calculation": "magnetocrystalline anisotropy", "settings": {"functional": "r2SCAN", "self-consistent": false}}, "method": {"name": "magnetocrystalline anisotropy, for the crystal as relaxed in r²SCAN", "program": "dft"}, "notes": ["The remaining notes are on the crystal's structure and ground state.", "r²SCAN can give a metal moments that are too large, or that the real one lacks, and can choose the wrong order."], "caution": "The crystal's structure or ground state is in some doubt; see the notes after the results.", "structure": {"cell": {"a": 3.053, "b": 15.958, "c": 4.869}, "sites": [["Sc", "4c", 0, 0.0589, 0.25], ["Ti", "4c", 0, 0.3776, 0.25], ["Ti", "4c", 0, 0.7276, 0.25]], "relaxed_in": "r²SCAN", "starting_structure": "a calculated one from the Open Quantum Materials Database"}, "ground_state": {"method": "r²SCAN", "program": "dft", "energy_above_hull_meV_per_atom": 60, "magnetic_order": "antiferromagnetic"}, "notes_on_the_results": {"notes": ["The anisotropy is not settled, since the spins' response to spin–orbit coupling could not be solved.", "The remaining notes are on the crystal's structure and ground state.", "In its magnetic order, a distortion strains the crystal by up to 0.3% and shifts atoms by up to 0.04 Å, which is averaged out in the structure that is given."]}, "run_times": {"this_calculation": ["r²SCAN single point with force-theorem magnetic anisotropy, stopped by an error (12 atoms, 180 k-points, spin-polarised): 64 s on 16 vCPUs (AMD EPYC)."]}}